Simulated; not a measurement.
{"formula": "Li2NiH6", "space_group": "Fm-3m", "property": "relaxed structure and formation energy", "method": {"name": "r²SCAN", "program": "dft", "known_error": "On compounds other than oxides and halides in our tests, it missed measured formation enthalpies by 0.06 eV per atom and volumes by 1.6% on average. Its competing phases and elements may have used any of our builds. Put on one zero, their energies agreed within 0.13 meV per atom in nine of ten, but about one magnetic run in fifty ended in another state."}, "notes": ["A learned potential took the relaxation's first steps, and DFT finished it. No distortion of lower symmetry was looked for, except any that an order of spins or orbitals brings, so the crystal may be unstable against one.", "The hull is built from a list of measured and predicted phases of these elements, in the same method. Most of those were relaxed by a learned potential and then loosely by DFT, which in a few left the potential's cell as it was.", "In our tests the cohesive energies of 22 transition metals missed by 0.4 eV per atom on average, and a compound carries its elements' errors in proportion.", "The formation energy leaves out zero-point energy, which matters with so much hydrogen.", "The formation energy is relative to bcc Li, ferromagnetic fcc Ni and H₂ molecules.", "Our list of phases has no other structure of this formula, so none was compared.", "The gap in r²SCAN is typically 20 to 30% too narrow, by our tests."], "values": {"formation_energy_eV_per_atom": -0.259, "energy_above_hull_meV_per_atom": 8, "cohesive_energy_eV_per_atom": 2.68, "band_gap_eV": 2.67, "gap_is_direct": false, "least_direct_gap_eV": 3.52, "density_g_per_cm3": 2.02, "volume_Å3_per_atom": 7.18, "magnetic_order": "none", "dimensions_of_bonding": 3, "is_polar": false, "nearest_neighbours_Å": {"Ni–H": 1.48, "Li–H": 2.26}, "neighbours": {"Li": "12 H at 2.26 Å [LiH₁₂ cuboctahedron]", "Ni": "6 H at 1.48 Å [NiH₆ octahedron]", "H": "1 Ni at 1.48 Å and 4 Li at 2.26 Å"}, "shortest_distances_of_other_pairs_Å": {"Li–Ni": 2.76, "Li–Li": 3.19}, "lowest_mixture_of_other_formulas": [{"formula": "Li2NiH4", "space_group": "I4/mmm", "share_of_atoms": 0.778, "formation_energy_eV_per_atom": -0.343, "structure_is_from": "Alexandria"}, {"formula": "H2", "share_of_atoms": 0.222}], "energy_above_that_mixture_meV_per_atom": 8}, "structure": {"cell": {"a": 6.371}, "sites": [["Li", "8c", 0.25, 0.25, 0.25], ["Ni", "4a", 0, 0, 0], ["H", "24e", 0.2323, 0, 0]], "relaxed_in": "r²SCAN", "before_relaxation": {"source": "a calculated one from the Alexandria database", "space_group": "Fm-3m", "cell": {"a": 6.36}, "sites": [["Li", "8c", 0.25, 0.25, 0.25], ["Ni", "4a", 0, 0, 0], ["H", "24e", 0.2359, 0, 0]]}}, "notes_on_the_results": {"notes": ["Through its 12 H, Li shares faces with 6 Li and 4 Ni, and corners with 12 Li. Through its 6 H, Ni shares faces with 8 Li.", "The relaxed crystal is itself among the listed phases, one built by analogy with a form of Li₂PtH₆.", "No moments survive from a start with parallel spins.", "The band gap is indirect, from a point near k = (0.35, 0.35, 0.03) to X. The least direct gap lies at X. Here k is in the reciprocal axes of the conventional cell."]}, "run_times": {"relaxation_and_ground_state": ["r²SCAN single point, 2 runs (9 atoms): 3 s (5×5×5 k-mesh, spin-polarised) and 5 s (8×8×8 k-mesh) on 4 vCPUs (Intel Xeon).", "r²SCAN relaxation (9 atoms, 5×5×5 k-mesh, 6 steps): 5 s on 4 vCPUs (Intel Xeon).", "r²SCAN single point with band energies, 3 runs (9 atoms, 5×5×5 k-mesh): from 3 s (bands at 48 k-points) to 4 s (bands at 17 k-points) on 4 vCPUs (Intel Xeon), summing to 11 s.", "Together these used 96 vCPU-seconds."]}}